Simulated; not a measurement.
{"formula": "AgCd2AlO4", "space_group": "I-42m", "property": "point defect", "of": {"defect": "Al on Cd's site"}, "method": {"name": "HSE06 supercell at one k-point, with the atoms held where r²SCAN left them after a search in PBEsol, and corrected for its size", "program": "VASP 6.6.1, with our DFT code for the band gap and the permittivities, and pydefect 0.10.1 for the correction"}, "notes": ["Charges from +1 to −1 were calculated, in a supercell of 64 atoms whose images lie 10.2 Å apart. There, at one mean-value k-point, away from Γ, VASP relaxed ten defect structures with PBEsol, and then, with r²SCAN, the best at each charge that the defect held. A relaxation stops, often at its first step in the second functional, once it is predicted to gain under 4 meV more in the first or 8 meV in the second, and that gain is counted. One that runs out of steps may have up to 50 meV left. The size correction (after Kumagai and Oba) uses a static permittivity of 9.7 to 19.1 by axis.", "Only the nearest neighbours are listed, so longer bonds may be left out.", "A shallow level's depth isn't the hybrid's own, since the model takes its mass and permittivity from the study in r²SCAN.", "The remaining notes are on the crystal's structure and ground state.", "r²SCAN puts Cu's and Ag's filled d levels too high, so such a compound's gap is typically 0.8 to 1.5 eV too narrow, and can close."], "caution": "Some of these results are doubtful; see the notes after them.", "values": {"host_band_gap_eV": 1.36, "stable_charges": [1, 0], "transition_levels": [{"charges": "+1/0", "above_valence_band_eV": 1.34, "below_conduction_band_eV": 0.02, "kind": "shallow donor"}]}, "structure": {"cell": {"a": 5.116, "c": 8.756}, "sites": [["Ag", "2a", 0, 0, 0], ["Cd", "4d", 0, 0.5, 0.25], ["Al", "2b", 0, 0, 0.5], ["O", "8i", 0.2011, 0.2011, 0.3854]], "relaxed_in": "r²SCAN", "starting_structure": "a calculated one from the Alexandria database"}, "ground_state": {"method": "r²SCAN", "program": "our DFT code", "energy_above_hull_meV_per_atom": 93, "magnetic_order": "none"}, "notes_on_the_results": {"notes": ["VASP then ran HSE06 on two of the defect's structures and on the perfect cell, with the atoms held. Those are the states that were stable in r²SCAN or might become so, and the hybrid hasn't tested any other charge. The valence-band top is the perfect cell's highest level, moved by r²SCAN's step from its k-point to the true top, and the gap of 1.4 eV is HSE06's by our DFT code.", "As the Fermi level rises through the gap, the defect's charge goes from +1 to 0. (+1/0) is shallow: no deeper state of its electron was found, and a hydrogen-like model with a calculated band mass of 0.24 free-electron masses binds it by roughly 0.022 eV. No negative state was found to be stable in the gap.", "Counting from the valence-band top, the study from r²SCAN's energies, in the same gap, has (+1/0) shallow, about 0.022 eV from the conduction-band bottom by a hydrogen-like model.", "At a charge of +1, it has 4 O at 1.80 Å, where Cd had 4 O at 2.19 Å.", "In HSE06 some of the charge is in a band at a charge of 0, so that state is left out.", "At a charge of −1 the extra electrons spread widely from each of the search's usual starting structures that settled in PBEsol, whose conduction band lies too low. So four distorted starting structures were relaxed again at a k-point where that band lies 0.90 eV higher. None gave a settled structure with those electrons localised in the gap. A DX centre isn't ruled out.", "These further numbers aren't settled. A state at a charge of 0 isn't counted, since some of the charge is in a band. If it is counted, then by HSE06's own states, at +1 and 0, (+1/0) lies 0.63 eV inside the conduction band. The energy of so spread an electron depends on the cell. At its one k-point, the perfect crystal's lowest empty level lies 0.80 eV above the conduction-band bottom, and the electron gains up to 0.14 eV by exchange with itself."], "on_the_method": {"known_error": "This sort of defect wasn't checked systematically, but donors' levels deeper than 0.1 eV were 0.3 eV from measured ones on average, and anion vacancies' 0.5 eV."}}, "run_times": {"this_property": ["Our DFT code, r²SCAN single point (8 atoms, 75 k-points): 6 s on 4 vCPUs (AMD EPYC).", "Our DFT code, HSE06 single point with band energies (8 atoms, 147 k-points, bands at 2 k-points): 8.9 min on 16 vCPUs (AMD EPYC).", "Our DFT code, r²SCAN single point with band energies (8 atoms, 6×6×6 k-mesh, bands at 4 k-points): 7 s on 4 vCPUs (AMD EPYC).", "Our DFT code, r²SCAN DFPT Γ-point phonons, permittivity and Born charges with their ground state (8 atoms, 300 k-points, 9×9×9 k-mesh for the density and further k-points of its own for the field's response): 67 s on 16 vCPUs (AMD EPYC).", "Our DFT code, r²SCAN DFPT Γ-point phonons with their ground state (8 atoms, 12×12×12 k-mesh): 79 s on 16 vCPUs (AMD EPYC).", "pydefect, finite-size charge corrections, 10 runs: 2 to 3 s each on 4 vCPUs (AMD EPYC), summing to 23 s.", "Its runs, timed or not, include those on the perfect crystal, and the semilocal search for the defect's structures."]}}